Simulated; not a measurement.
{"formula": "La2PtGa7", "space_group": "P-4m2", "property": "plasma frequency and Fermi velocity", "method": {"name": "r²SCAN", "program": "The DFT code and BoltzTraP2 26.3.1", "known_error": "In our tests on 28 metals, its plasma frequencies missed the measured ones by 13% in the median and were mostly too high, most of all in the magnets Fe and FeSn, at 1.7 and 2.6 times the measured."}, "notes": ["BoltzTraP2 interpolated the bands from 1650 irreducible k-points. The sums over the Fermi surface are at 300 K, without spin–orbit coupling. The plasma frequency is Drude's, unscreened. All electrons are taken to have one mean free path λ, which isn't calculated. Correlations that make electrons heavier are left out."], "caution": "The crystal's structure or ground state is in some doubt; see the notes after the results.", "structure": {"cell": {"a": 4.38, "c": 10.421}, "sites": [["La", "2g", 0, 0.5, 0.245], ["Pt", "1a", 0, 0, 0], ["Ga", "1b", 0.5, 0.5, 0], ["Ga", "1c", 0.5, 0.5, 0.5], ["Ga", "1d", 0, 0, 0.5], ["Ga", "2g", 0, 0.5, 0.6344], ["Ga", "2g", 0, 0.5, 0.8745]], "relaxed_in": "r²SCAN", "starting_structure": "a calculated one from the Alexandria database"}, "values": {"plasma_frequency_eV": 3.47, "rms_fermi_velocity_1e5_m_per_s": 4.89, "resistivity_times_mean_free_path_1e-16_ohm_m2": 21.9, "lowest_plasma_frequency_eV": 2.57, "highest_plasma_frequency_eV": 3.84, "resistivity_times_mean_free_path_along_best_axis_1e-16_ohm_m2": 18.0, "resistivity_times_mean_free_path_along_worst_axis_1e-16_ohm_m2": 38.1}, "ground_state": {"method": "r²SCAN", "program": "dft", "energy_above_hull_meV_per_atom": 53, "magnetic_order": "none"}, "notes_on_the_results": {"notes": ["The plasma frequency is 3.84 eV in the ab plane and 2.57 along c, with a root mean square of 3.47. On their own k-mesh, these sums have 0.38 states per eV and atom at the Fermi level.", "The resistivity times λ is 18.0 × 10⁻¹⁶ Ω m² in the ab plane and 38.1 along c, with a harmonic mean of 21.9.", "The remaining notes are on the crystal's structure and ground state.", "The crystal lies 53 meV per atom above another structure of this formula, one built by analogy with a form of La₂AuGa₇, in space group P4mm."]}, "run_times": {"this_property": ["r²SCAN single point with band energies (10 atoms, 256 k-points, bands at 50 k-points): 58 s on 4 vCPUs (Intel Xeon).", "r²SCAN single point with band energies, 8 runs (10 atoms, 256 k-points): from 10 s (bands at 115 k-points) to 46 s (bands at 660 k-points) on 16 vCPUs (AMD EPYC), summing to 3.7 min.", "BoltzTraP2, band interpolation and Boltzmann transport, 5 runs (10 atoms): from 2 s (5 bands, 50 irreducible k-points) to 20 s (6 bands, 1,650 irreducible k-points) on 4 vCPUs (AMD EPYC), summing to 35 s.", "Together these used 65 vCPU-minutes."]}}